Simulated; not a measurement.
{"subject": "A step of wet etching: the Si–O bond of Si(OSiH₃)(OH)₂–OSiH₃, attacked in water by HF with acetic acid, with 3 further water molecules", "context": "The cluster is a free molecule that stands for one site of SiO₂, with no lattice to hold it. The etchant is met in HF diluted with acetic acid. Clusters and etchants are crossed systematically, so this needn't be a workable etch, and one step's rate isn't a film's etch rate.", "cluster_smiles": "O[Si:1](O)(O[SiH3])[O:2][SiH3]", "etchant_smiles": "[FH:3].CC(O)=O", "numbered_atoms": "1 is the centre, 2 leaves it, and 3 or an atom like it attacks. Protons on N, O, S and halogens are free to move, so the names are of the starting forms.", "total_charge": 0, "method": {"search": "A learned potential (OrbMol-v2), with a correction for the solvent that we fitted to DFT, searched at random for the complexes, intermediates and saddles, with protons passing directly or by way of the other molecules. It kept only paths on which the named etchant breaks the named bond, though a water may bind the centre too, and which leave the cluster's other bonds whole. So an attack by another of the molecules, on another bond or on a capping group may be faster. Most of that search ran on a quicker network that we taught to copy the potential, which then refined the lowest. All structures are closed shells, so no path by way of radicals, or of the solid's own electrons and holes, was searched.", "structures_and_vibrations": "B3LYP-D4 in PySCF, in a C-PCM continuum of water with SMD's radii (but at least 2 Å for metals), then converged the lowest candidates, followed each saddle downhill to both its ends by relaxations in short steps, and gave the vibrations, by differences of its forces. Its basis is def2-SVP on H to F, and def2-TZVP on heavier atoms without the main groups' f functions, with diffuse functions on N, chalcogens and halogens. Every structure, vibration and energy here is from DFT or beyond. ", "energies": "Final energies are single points by PySCF, in the def2-TZVPD basis with density fitting, in SMD's continuum of water at 25 °C, with SMD18's radii for Br and I and at least 2 Å for each metal. Elements past Kr have def2's scalar-relativistic core potentials, and there is no other relativity, no spin–orbit coupling and no counterpoise correction. The second continuum is C-PCM, with 1.2 times the van der Waals radii (1.32 Å for H, and at least 2.4 Å for metals) and no surface tensions. The values in a vacuum are on the same structures. There most ions with two or more negative charges don't bind their last electrons, which only the basis holds in. CCSD(T) is a composite estimate of its basis limit in a vacuum, with ωB97M-V's solvation energy added: Hartree–Fock in quadruple zeta, MP2's correlation extrapolated from triple and quadruple zeta (both by PySCF), and Psi4's DLPNO-CCSD(T) less its local MP2 in triple zeta, with its normal cut-offs, but for a tight one on pairs and looser ones on triples. The bases are jun-cc-pV(n+d)Z for H, B to F and Al to Cl, cc-pwCVnZ for the d block, and aug-cc-pwCVnZ less its highest diffuse shell for the heavier p block, with core potentials from Cu on. The d block's outer cores and the heavier p block's d shells are correlated, and other cores are frozen. On 14 small reactions of ours, the local approximation was 0.014 eV (0.6% of their mean size) from canonical CCSD(T) on average, and at most 0.04 eV (3%), and bound every complex a little too weakly.", "charges_and_bond_orders": "Charges, Wiberg's bond orders (both in intrinsic atomic orbitals) and frontier levels are ωB97M-V's in SMD. Atoms are numbered by their lines in that point's own structure, and angles are in degrees.", "free_energies": "A free energy adds to each method's energy the zero-point and thermal terms of a rigid rotor and harmonic oscillator, with Grimme's free-rotor entropy for soft modes, at 1 mol/L. Each state is the lowest arrangement that was found for it, with no symmetry number or entropy of conformers, so values are for one bond. Changes of conformer and of hydrogen bonds, the moves of protons away from an intermediate's centre or within the reactants' and products' complexes, and a metal's uptake of water are all taken to be fast.", "barriers_and_rates": "The barrier is the largest rise in free energy along the path, from the separate reactants, their complex, or any intermediate that is reached before that rise's top. B3LYP-D4, with estimated thermal terms, judges which minima off the path are so reached. But where such a minimum seemed deep enough to raise the barrier, and its way in lay within about 30 kJ/mol of that top, ωB97M-V at 25 °C settles it for all methods. Every method's barrier is along the path that is lowest by ωB97M-V, which needn't be its own lowest. Rates are Eyring's, with no tunnelling or recrossing. The continuum is that of pure water at 25 °C at every temperature, which is a rough stand-in for a hot or concentrated bath, and its own entropy is counted in the energy. Bringing molecules together costs a gas's entropy here, so a barrier from the separate reactants probably grows too fast with temperature, by roughly 15 kJ/mol in 100 K, and these rates give no reliable activation energy."}, "known_errors": "These calculations missed their check against measurements, in every method. On 31 measured rates of molecules in water, ωB97M-V's barriers are 13 kJ/mol (17%) off on average, which is over a hundredfold in rate. It orders 49 of 53 clearly different pairs of molecules' rates rightly, but its differences are about as far off as the measured ones are large. Against 19 etch rates of Si, Ge and their compounds, each taken as one site's barrier, it's 27 kJ/mol (30%) off, and orders only 16 of 21 clear pairs rightly, so it doesn't predict selectivities. Its 22 activation energies are 30 kJ/mol (51%) too low on average. No molecule tested an oxidation, fluoride's attack on Si, or any bond of Si or Ge but Si–O, and nothing tested HfO₂, ZrO₂, a low-k film or any III–V compound but AlN. For Si–O bonds, ωB97M-V's barriers are 13 kJ/mol (19%) too high on average for four methylsiloxanes with H₃O⁺ and OH⁻, but 30 (30%) too low against six etch rates of silica. In our own tests, three new searches in place of the one, with an earlier and less thorough way of following them up, moved 102 barriers by 4 kJ/mol (6%) on average, 13 of them by over 10, and by at most 26. Converging and vibrating the structures again in a triple-zeta basis on every atom moved 21 smaller cases' barriers by 1.2 kJ/mol (1.4%) on average, and by at most 4. The forces leave out the grid's response. Adding it, on a finer grid, moved 34 structures' free energies by 0.3 kJ/mol on average (0.4% of a typical barrier), and by at most 3.", "separate_reactants": {"about": "The zero of every level is the cluster alone at 1 mol/L, and the etchant together with its waters at 1 mol/L, each in the continuum. That leaves out the coming together of C₂H₄O₂ and HF from a dilute bath, whose free energy is +5 kJ/mol by ωB97M-V at 1 mol/L, from three waters round each.", "cluster": {"centre": "Si2", "centre's_charge": 1.96, "centre's_neighbours": [{"atoms": "Si2–O6", "group": "O(Si), which leaves", "length_ang": 1.619, "bond_order": 0.73, "charge": -1.02, "hydrogen_bonds_accepted": 0}, {"atoms": "Si2–O1", "group": "OH", "length_ang": 1.633, "bond_order": 0.76, "charge": -0.91, "hydrogen_bonds_accepted": 0, "angle_from_the_leaving_atom": 105}, {"atoms": "Si2–O3", "group": "OH", "length_ang": 1.636, "bond_order": 0.75, "charge": -0.91, "hydrogen_bonds_accepted": 0, "angle_from_the_leaving_atom": 112}, {"atoms": "Si2–O4", "group": "O(Si)", "length_ang": 1.619, "bond_order": 0.72, "charge": -1.02, "hydrogen_bonds_accepted": 0, "angle_from_the_leaving_atom": 111}], "highest_filled_eV": -11.099, "lowest_empty_eV": 0.637, "imaginary_modes_counted_as_real_per_cm": ["16i"]}, "etchant_with_its_waters": {"molecules": "C₂H₄O₂ + HF + 3 H₂O", "highest_filled_eV": -10.749}}, "mechanism": "associative: the centre takes a new group, and the bond breaks afterwards", "lowest_path_found": [{"point": "the reactants' complex", "molecules": "Si₃H₈O₄ + C₂H₄O₂ + HF + 3 H₂O", "free_energy_at_25_C_kJ_per_mol": {"ωB97M-V": 20.2, "PBE0-D3(BJ)": 14.3, "r²SCAN-D4": 12.4, "LC-ωPBE-D3(BJ)": 17.4, "ωB97M-V in C-PCM": 31.7}, "energy_without_thermal_terms_by_ωB97M-V_kJ_per_mol": -48.2, "centre": "Si2", "centre's_charge": 1.94, "centre's_neighbours": [{"atoms": "Si2–O6", "group": "O(Si), which leaves", "length_ang": 1.618, "bond_order": 0.73, "charge": -1.01, "hydrogen_bonds_accepted": 0}, {"atoms": "Si2–O1", "group": "OH", "length_ang": 1.635, "bond_order": 0.75, "charge": -0.9, "hydrogen_bonds_accepted": 1, "angle_from_the_leaving_atom": 108}, {"atoms": "Si2–O3", "group": "OH", "length_ang": 1.62, "bond_order": 0.79, "charge": -0.93, "hydrogen_bonds_accepted": 0, "angle_from_the_leaving_atom": 109}, {"atoms": "Si2–O4", "group": "O(Si)", "length_ang": 1.645, "bond_order": 0.69, "charge": -1.01, "hydrogen_bonds_accepted": 1, "angle_from_the_leaving_atom": 108}]}, {"point": "saddle 1", "what": "Between the two ends of its descents, Si2–F8 forms.", "unstable_mode_per_cm": "144i", "that_mode_mostly_changes": ["Si2–F8"], "free_energy_at_25_C_kJ_per_mol": {"ωB97M-V": 54.3, "PBE0-D3(BJ)": 56.5, "r²SCAN-D4": 45.8, "LC-ωPBE-D3(BJ)": 58.1, "ωB97M-V in C-PCM": 64.1}, "energy_without_thermal_terms_by_ωB97M-V_kJ_per_mol": -25.7, "centre": "Si2", "centre's_charge": 1.91, "centre's_neighbours": [{"atoms": "Si2–O6", "group": "O(Si), which leaves", "length_ang": 1.633, "bond_order": 0.72, "charge": -1.01, "hydrogen_bonds_accepted": 0}, {"atoms": "Si2–O1", "group": "OH", "length_ang": 1.645, "bond_order": 0.75, "charge": -0.9, "hydrogen_bonds_accepted": 0, "angle_from_the_leaving_atom": 119}, {"atoms": "Si2–O3", "group": "OH", "length_ang": 1.655, "bond_order": 0.7, "charge": -0.86, "hydrogen_bonds_accepted": 1, "angle_from_the_leaving_atom": 115}, {"atoms": "Si2–O4", "group": "O(Si)", "length_ang": 1.678, "bond_order": 0.62, "charge": -1.01, "hydrogen_bonds_accepted": 1, "angle_from_the_leaving_atom": 100}, {"atoms": "Si2–F8", "group": "F", "length_ang": 2.234, "bond_order": 0.2, "charge": -0.66, "hydrogen_bonds_accepted": 1, "angle_from_the_leaving_atom": 82}]}, {"point": "intermediate 1", "what": "an adduct", "molecules": "Si₃H₈O₄F⁻ + C₂H₄O₂ + H₃O⁺ + 2 H₂O", "free_energy_at_25_C_kJ_per_mol": {"ωB97M-V": 37.1, "PBE0-D3(BJ)": 37.6, "r²SCAN-D4": 27.8, "LC-ωPBE-D3(BJ)": 39.4, "ωB97M-V in C-PCM": 44.4}, "energy_without_thermal_terms_by_ωB97M-V_kJ_per_mol": -45.6, "centre": "Si2", "centre's_charge": 1.9, "centre's_neighbours": [{"atoms": "Si2–O6", "group": "O(Si), which leaves", "length_ang": 1.784, "bond_order": 0.51, "charge": -1.0, "hydrogen_bonds_accepted": 1}, {"atoms": "Si2–O1", "group": "OH", "length_ang": 1.687, "bond_order": 0.68, "charge": -0.88, "hydrogen_bonds_accepted": 1, "angle_from_the_leaving_atom": 91}, {"atoms": "Si2–O3", "group": "OH", "length_ang": 1.691, "bond_order": 0.66, "charge": -0.85, "hydrogen_bonds_accepted": 1, "angle_from_the_leaving_atom": 91}, {"atoms": "Si2–O4", "group": "O(Si)", "length_ang": 1.666, "bond_order": 0.67, "charge": -1.01, "hydrogen_bonds_accepted": 0, "angle_from_the_leaving_atom": 90}, {"atoms": "Si2–F8", "group": "F", "length_ang": 1.714, "bond_order": 0.49, "charge": -0.64, "hydrogen_bonds_accepted": 0, "angle_from_the_leaving_atom": 179}]}, {"point": "saddle 2", "what": "Between the two ends of its descents, H28 moves from O13 to O6.", "unstable_mode_per_cm": "302i", "that_mode_mostly_changes": ["O13–H28", "O6–H28"], "free_energy_at_25_C_kJ_per_mol": {"ωB97M-V": 36.4, "PBE0-D3(BJ)": 38.4, "r²SCAN-D4": 30.4, "LC-ωPBE-D3(BJ)": 36.9, "ωB97M-V in C-PCM": 38.3}, "energy_without_thermal_terms_by_ωB97M-V_kJ_per_mol": -31.0, "note": "By ωB97M-V, with the thermal terms, it lies under a neighbouring minimum, and so is no barrier from that side.", "centre": "Si2", "centre's_charge": 1.91, "centre's_neighbours": [{"atoms": "Si2–O6", "group": "OH(Si), which leaves", "length_ang": 1.843, "bond_order": 0.43, "charge": -0.89, "hydrogen_bonds_accepted": 0}, {"atoms": "Si2–O1", "group": "OH", "length_ang": 1.676, "bond_order": 0.69, "charge": -0.88, "hydrogen_bonds_accepted": 1, "angle_from_the_leaving_atom": 88}, {"atoms": "Si2–O3", "group": "OH", "length_ang": 1.664, "bond_order": 0.7, "charge": -0.87, "hydrogen_bonds_accepted": 1, "angle_from_the_leaving_atom": 88}, {"atoms": "Si2–O4", "group": "O(Si)", "length_ang": 1.659, "bond_order": 0.66, "charge": -1.01, "hydrogen_bonds_accepted": 0, "angle_from_the_leaving_atom": 87}, {"atoms": "Si2–F8", "group": "F", "length_ang": 1.711, "bond_order": 0.51, "charge": -0.63, "hydrogen_bonds_accepted": 0, "angle_from_the_leaving_atom": 179}], "other_changing_bonds": [{"atoms": "O6–H28", "length_ang": 1.152, "bond_order": 0.47}, {"atoms": "O13–H28", "length_ang": 1.268, "bond_order": 0.36}]}, {"point": "intermediate 2", "what": "an adduct", "molecules": "Si₃H₉O₄F + C₂H₄O₂ + 3 H₂O", "free_energy_at_25_C_kJ_per_mol": {"ωB97M-V": 36.5, "PBE0-D3(BJ)": 40.7, "r²SCAN-D4": 33.8, "LC-ωPBE-D3(BJ)": 38.5, "ωB97M-V in C-PCM": 38.1}, "energy_without_thermal_terms_by_ωB97M-V_kJ_per_mol": -32.9, "centre": "Si2", "centre's_charge": 1.92, "centre's_neighbours": [{"atoms": "Si2–O6", "group": "OH(Si), which leaves", "length_ang": 1.873, "bond_order": 0.4, "charge": -0.86, "hydrogen_bonds_accepted": 0}, {"atoms": "Si2–O1", "group": "OH", "length_ang": 1.672, "bond_order": 0.7, "charge": -0.88, "hydrogen_bonds_accepted": 1, "angle_from_the_leaving_atom": 88}, {"atoms": "Si2–O3", "group": "OH", "length_ang": 1.66, "bond_order": 0.71, "charge": -0.87, "hydrogen_bonds_accepted": 1, "angle_from_the_leaving_atom": 87}, {"atoms": "Si2–O4", "group": "O(Si)", "length_ang": 1.656, "bond_order": 0.66, "charge": -1.01, "hydrogen_bonds_accepted": 0, "angle_from_the_leaving_atom": 85}, {"atoms": "Si2–F8", "group": "F", "length_ang": 1.702, "bond_order": 0.52, "charge": -0.63, "hydrogen_bonds_accepted": 0, "angle_from_the_leaving_atom": 179}], "imaginary_modes_counted_as_real_per_cm": ["74i"]}, {"point": "saddle 3", "what": "Between the two ends of its descents, Si2–O6 breaks.", "unstable_mode_per_cm": "124i", "that_mode_mostly_changes": ["Si2–O6"], "free_energy_at_25_C_kJ_per_mol": {"ωB97M-V": 32.3, "PBE0-D3(BJ)": 40.4, "r²SCAN-D4": 34.6, "LC-ωPBE-D3(BJ)": 39.0, "ωB97M-V in C-PCM": 34.3}, "energy_without_thermal_terms_by_ωB97M-V_kJ_per_mol": -29.1, "note": "By ωB97M-V, with the thermal terms, it lies under a neighbouring minimum, and so is no barrier from that side.", "centre": "Si2", "centre's_charge": 1.95, "centre's_neighbours": [{"atoms": "Si2–O6", "group": "OH(Si), which leaves", "length_ang": 2.265, "bond_order": 0.2, "charge": -0.87, "hydrogen_bonds_accepted": 0}, {"atoms": "Si2–O1", "group": "OH", "length_ang": 1.623, "bond_order": 0.8, "charge": -0.93, "hydrogen_bonds_accepted": 0, "angle_from_the_leaving_atom": 85}, {"atoms": "Si2–O3", "group": "OH", "length_ang": 1.648, "bond_order": 0.72, "charge": -0.88, "hydrogen_bonds_accepted": 1, "angle_from_the_leaving_atom": 81}, {"atoms": "Si2–O4", "group": "O(Si)", "length_ang": 1.635, "bond_order": 0.69, "charge": -1.01, "hydrogen_bonds_accepted": 0, "angle_from_the_leaving_atom": 80}, {"atoms": "Si2–F8", "group": "F", "length_ang": 1.654, "bond_order": 0.56, "charge": -0.61, "hydrogen_bonds_accepted": 0, "angle_from_the_leaving_atom": 177}], "other_imaginary_modes_counted_as_real_per_cm": ["20i"]}, {"point": "the products' complex", "molecules": "Si₂H₅O₃F + C₂H₄O₂ + SiH₄O + 3 H₂O", "free_energy_at_25_C_kJ_per_mol": {"ωB97M-V": 13.2, "PBE0-D3(BJ)": 12.8, "r²SCAN-D4": 7.9, "LC-ωPBE-D3(BJ)": 18.7, "ωB97M-V in C-PCM": 19.8}, "energy_without_thermal_terms_by_ωB97M-V_kJ_per_mol": -60.3, "centre": "Si2", "centre's_charge": 2.0, "centre's_neighbours": [{"atoms": "Si2–O6", "group": "OH(Si), which leaves", "length_ang": 3.713, "bond_order": 0, "charge": -0.88, "hydrogen_bonds_accepted": 2}, {"atoms": "Si2–O1", "group": "OH", "length_ang": 1.615, "bond_order": 0.8, "charge": -0.92, "hydrogen_bonds_accepted": 0}, {"atoms": "Si2–O3", "group": "OH", "length_ang": 1.622, "bond_order": 0.77, "charge": -0.92, "hydrogen_bonds_accepted": 1}, {"atoms": "Si2–O4", "group": "O(Si)", "length_ang": 1.61, "bond_order": 0.74, "charge": -1.02, "hydrogen_bonds_accepted": 0}, {"atoms": "Si2–F8", "group": "F", "length_ang": 1.611, "bond_order": 0.62, "charge": -0.59, "hydrogen_bonds_accepted": 0}]}], "barrier": {"at_25_C_kJ_per_mol": {"ωB97M-V": 54.3, "PBE0-D3(BJ)": 56.5, "r²SCAN-D4": 45.8, "LC-ωPBE-D3(BJ)": 58.1, "ωB97M-V in C-PCM": 64.1}, "range_over_the_methods_kJ_per_mol": 18.3, "that_range_as_percent_of_ωB97M-V's_barrier": 34, "by_ωB97M-V_it_runs": "from the separate reactants to saddle 1", "its_parts_by_ωB97M-V_kJ_per_mol": {"energy_in_a_vacuum": -29.0, "the_continuum": 3.3, "zero_point_energy": 14.5, "thermal_enthalpy": -5.1, "minus_T_times_entropy": 70.6}, "the_same_rise_by_the_structures'_B3LYP-D4_kJ_per_mol": 57.0}, "rates": [{"celsius": 25, "barrier_by_ωB97M-V_kJ_per_mol": 54.3, "log10_of_the_rate_per_second_with_1_mol_per_L_of_etchant_with_its_parts_together": {"ωB97M-V": 3.3, "PBE0-D3(BJ)": 2.9, "r²SCAN-D4": 4.8, "LC-ωPBE-D3(BJ)": 2.6, "ωB97M-V in C-PCM": 1.6}}, {"celsius": 80, "barrier_by_ωB97M-V_kJ_per_mol": 67.1, "log10_of_the_rate_per_second_with_1_mol_per_L_of_etchant_with_its_parts_together": {"ωB97M-V": 2.9, "PBE0-D3(BJ)": 2.6, "r²SCAN-D4": 4.2, "LC-ωPBE-D3(BJ)": 2.4, "ωB97M-V in C-PCM": 1.5}}], "net_reaction": {"about": "That bond's reaction with the neutral reagent, between separate molecules in the continuum with no explicit water, each at 1 mol/L but for water, which is pure. Against eight measured equilibria, ωB97M-V's net reactions are 28 kJ/mol (109%) too favourable for the four in which HF replaces a borate's OH, and 6 (47%) off on average for the rest. Against the NBS tables (Wagman et al., J. Phys. Chem. Ref. Data 11, Suppl. 2, 1982), ωB97M-V in SMD hydrates a lone HF 14 kJ/mol (43%) too weakly, and a water 4 kJ/mol (16%) too strongly, which by itself makes the side with HF too high.", "smiles": "F + O[Si](O)(O[SiH3])O[SiH3] >> O[SiH3] + O[Si](O)(F)O[SiH3]", "free_energy_at_25_C_kJ_per_mol": {"ωB97M-V": -26.8, "PBE0-D3(BJ)": -24.6, "r²SCAN-D4": -29.7, "LC-ωPBE-D3(BJ)": -23.0, "CCSD(T)": -25.6, "ωB97M-V in C-PCM": -24.1}, "energy_without_thermal_terms_by_ωB97M-V_kJ_per_mol": -21.8}, "other_saddles_or_held_points": {"about": "These are the structures' own B3LYP-D4 energies, with no thermal terms, above the reactants' complex. None is on the paths above.", "list": [{"between": ["intermediate 1", "an adduct"], "is_a_saddle": true, "energy_kJ_per_mol": 33.6, "changing_bonds_ang": ["O–H 1.15", "O–H 1.28"]}, {"between": ["the products' complex", "intermediate 1"], "is_a_saddle": true, "energy_kJ_per_mol": 47.8, "changing_bonds_ang": ["Si–O 1.99", "O–H 1.05", "O–H 1.46", "O–H 1.29", "O–H 1.51", "O–H 1.04", "O–H 1.14"]}, {"between": ["the products' complex", "an adduct"], "is_a_saddle": true, "energy_kJ_per_mol": 53.5, "changing_bonds_ang": ["Si–O 1.89", "O–H 1.20", "O–H 1.22", "O–H 1.50", "O–H 1.40", "O–H 1.08", "O–H 1.04"]}, {"between": ["the reactants' complex", "an adduct"], "is_a_saddle": true, "energy_kJ_per_mol": 54.6, "changing_bonds_ang": ["Si–F 2.21", "O–H 1.48", "F–H 1.41", "O–H 1.04", "O–H 1.04", "O–H 1.07", "O–H 1.42"]}]}, "starts_in_the_search": 8881, "series": ["Si–OSiH₃, with OH or OSiH₃ on the centre, in which what changes is the number of OSiH₃ groups on the centre", "Si(OSiH₃)–OSiH₃, with OH or F on the centre, in which what changes is the number of F groups on the centre", "Si(OSiH₃)(OH)₂–OSiH₃ with each etchant"], "structures_ang": {"the separate cluster": ["O -2.441 0.734 0.450", "Si -0.810 0.674 0.385", "O -0.113 2.071 0.872", "O -0.294 0.429 -1.129", "Si 0.935 0.482 -2.228", "O -0.396 -0.566 1.340", "Si 0.429 -1.984 1.510", "H -2.897 1.464 0.005", "H -0.295 2.407 1.763", "H 0.892 1.777 -2.947", "H 2.237 0.339 -1.533", "H 0.745 -0.633 -3.183", "H 1.373 -1.848 2.644", "H 1.174 -2.278 0.263", "H -0.540 -3.069 1.789"], "the reactants' complex": ["O -0.591 0.235 1.683", "Si -1.156 -1.020 0.801", "O -2.720 -0.858 0.412", "O -0.266 -1.163 -0.576", "Si 1.069 -2.019 -1.085", "O -0.970 -2.376 1.664", "Si -0.344 -3.176 2.963", "F -3.614 1.627 0.256", "C 1.594 2.361 -1.980", "C 1.440 1.899 -0.565", "O 0.449 2.170 0.128", "O 2.422 1.151 -0.125", "O -1.431 0.344 -2.732", "O -1.929 2.461 -1.177", "O 2.144 0.205 2.293", "H -0.255 1.024 1.186", "H -3.113 0.049 0.372", "H 0.649 -3.380 -1.491", "H 2.057 -2.107 0.014", "H 1.633 -1.293 -2.243", "H -1.130 -2.848 4.175", "H 1.069 -2.777 3.161", "H -0.427 -4.627 2.683", "H -1.026 -0.220 -2.042", "H 0.910 3.192 -2.191", "H 1.340 1.513 -2.637", "H 2.635 2.645 -2.185", "H 1.173 0.079 2.339", "H -0.714 0.522 -3.360", "H -1.080 2.505 -0.671", "H 2.283 0.811 0.827", "H -1.770 1.726 -1.836", "H 2.516 -0.691 2.330", "H -2.846 2.036 -0.391"], "saddle 1": ["O -2.427 0.341 2.163", "Si -0.971 -0.030 1.493", "O -0.932 -0.697 -0.021", "O -0.643 -1.416 2.379", "Si -1.524 -2.399 3.369", "O 0.334 0.869 1.887", "Si 0.977 2.344 1.525", "F -1.511 1.805 0.339", "C 0.189 2.284 -3.921", "C -0.330 1.776 -2.611", "O -0.986 2.648 -1.893", "O -0.142 0.614 -2.220", "O 0.733 -2.560 -0.610", "O 1.872 -2.446 1.694", "O 1.795 -1.273 -2.549", "H -2.828 1.128 1.762", "H -0.001 -1.889 -0.368", "H -1.891 -1.698 4.623", "H -2.758 -2.864 2.690", "H -0.670 -3.566 3.691", "H 0.119 3.456 1.992", "H 2.263 2.406 2.264", "H 1.266 2.482 0.080", "H -1.231 2.266 -0.951", "H 1.009 2.993 -3.720", "H 0.563 1.458 -4.537", "H -0.601 2.835 -4.451", "H -0.779 -0.087 -0.788", "H 1.237 -2.117 -1.393", "H 1.327 -2.569 0.223", "H 2.581 -1.789 1.779", "H 1.075 -2.024 2.092", "H 1.755 -1.736 -3.400", "H 1.131 -0.544 -2.609"], "intermediate 1": ["O -1.606 0.972 -1.036", "Si -0.933 -0.568 -1.183", "O -0.274 -1.252 0.216", "O -0.970 -1.418 -2.616", "Si -1.998 -2.470 -3.352", "O 0.647 0.117 -1.648", "Si 1.543 -0.273 -2.979", "F -2.449 -1.221 -0.721", "C 2.739 2.163 2.116", "C 2.121 1.218 1.130", "O 1.797 1.762 -0.020", "O 1.903 0.028 1.382", "O -2.474 1.416 1.545", "O -1.498 -0.805 2.403", "O 0.639 -0.478 3.801", "H -0.997 1.682 -1.285", "H 0.620 -0.921 0.454", "H -1.375 -2.848 -4.644", "H -3.316 -1.843 -3.619", "H -2.195 -3.694 -2.538", "H 2.806 0.503 -2.858", "H 1.894 -1.713 -3.029", "H 0.884 0.121 -4.247", "H -1.051 -1.087 1.514", "H 3.214 1.609 2.934", "H 1.938 2.799 2.527", "H 3.464 2.821 1.617", "H 1.343 1.093 -0.645", "H -2.239 1.329 0.587", "H -3.442 1.469 1.572", "H -1.934 0.096 2.176", "H -0.713 -0.634 3.040", "H 0.666 0.315 4.359", "H 1.246 -0.289 3.049"], "saddle 2": ["O 1.105 1.055 -2.309", "Si 0.162 1.271 -0.940", "O 0.667 0.611 0.502", "O -1.346 1.948 -1.079", "Si -2.027 3.441 -0.936", "O -0.649 -0.342 -1.309", "Si -2.292 -0.560 -1.570", "F 0.892 2.781 -0.600", "C -0.826 -3.008 3.296", "C -0.135 -2.233 2.213", "O 0.798 -2.686 1.547", "O -0.616 -1.020 2.037", "O 0.774 -2.290 -1.124", "O 2.812 -1.134 -2.388", "O 2.126 2.015 2.297", "H 1.686 1.810 -2.487", "H 1.216 1.181 1.098", "H -1.464 4.380 -1.936", "H -1.821 3.989 0.426", "H -3.479 3.276 -1.183", "H -2.431 -2.021 -1.782", "H -2.744 0.152 -2.784", "H -3.091 -0.167 -0.391", "H 2.281 -0.303 -2.408", "H -0.692 -2.486 4.256", "H -1.907 -3.042 3.089", "H -0.422 -4.025 3.363", "H 0.015 -1.280 -1.230", "H 0.913 -2.413 -0.150", "H 1.640 -1.990 -1.520", "H 3.597 -0.922 -1.861", "H -0.089 -0.468 1.364", "H 2.376 2.907 2.009", "H 2.970 1.575 2.487"], "intermediate 2": ["O 1.075 1.084 -2.279", "Si 0.183 1.312 -0.884", "O 0.718 0.637 0.535", "O -1.341 1.953 -0.985", "Si -2.063 3.425 -0.821", "O -0.650 -0.327 -1.240", "Si -2.313 -0.548 -1.422", "F 0.904 2.821 -0.567", "C -0.737 -3.032 3.298", "C -0.037 -2.226 2.244", "O 0.925 -2.642 1.597", "O -0.549 -1.023 2.069", "O 0.799 -2.323 -1.124", "O 2.820 -1.079 -2.409", "O 2.252 1.971 2.310", "H 1.654 1.834 -2.484", "H 1.288 1.194 1.126", "H -1.552 4.378 -1.836", "H -1.834 3.977 0.536", "H -3.515 3.215 -1.029", "H -2.450 -2.010 -1.621", "H -2.809 0.163 -2.616", "H -3.044 -0.148 -0.204", "H 2.238 -0.286 -2.460", "H -0.692 -2.497 4.259", "H -1.801 -3.133 3.030", "H -0.279 -4.023 3.396", "H -0.029 -1.206 -1.201", "H 0.987 -2.425 -0.162", "H 1.637 -2.012 -1.556", "H 2.937 -1.370 -3.327", "H -0.025 -0.459 1.406", "H 2.103 2.930 2.312", "H 3.197 1.874 2.110"], "saddle 3": ["O -0.954 0.111 -1.934", "Si -1.311 1.026 -0.642", "O -1.578 0.276 0.801", "O -0.728 2.553 -0.594", "Si -1.162 4.111 -0.911", "O 0.833 0.630 -0.026", "Si 2.047 1.765 -0.082", "F -2.881 1.364 -1.036", "C 0.631 -3.917 1.869", "C 0.362 -2.506 1.449", "O 1.243 -1.747 1.030", "O -0.890 -2.132 1.567", "O -4.055 0.230 1.798", "O 1.465 -0.701 -2.790", "O 3.060 -2.110 -1.044", "H -0.026 -0.177 -2.136", "H -1.055 -1.182 1.258", "H -2.236 4.543 0.016", "H 0.040 4.951 -0.711", "H -1.637 4.241 -2.310", "H 3.323 1.064 0.206", "H 1.838 2.824 0.932", "H 2.103 2.365 -1.431", "H -2.516 0.298 1.140", "H 0.363 -4.033 2.931", "H -0.012 -4.599 1.292", "H 1.687 -4.169 1.718", "H 0.993 -0.261 0.394", "H -4.071 0.545 2.716", "H -4.670 0.814 1.327", "H 1.343 -1.275 -3.561", "H 2.052 -1.212 -2.178", "H 3.870 -1.619 -0.839", "H 2.528 -2.074 -0.220"], "the products' complex": ["O 0.691 1.218 2.132", "Si -0.640 1.746 1.384", "O -0.375 2.251 -0.134", "O -1.839 0.672 1.407", "Si -3.429 0.237 1.375", "O 2.398 -0.263 0.661", "Si 3.712 -1.132 1.197", "F -1.141 3.003 2.259", "C -0.625 -2.749 0.458", "C -0.603 -1.659 -0.566", "O -1.770 -1.346 -1.075", "O 0.431 -1.064 -0.892", "O 1.017 0.489 -3.117", "O -1.729 1.009 -2.205", "O 2.069 2.047 -1.067", "H 1.352 0.667 1.638", "H 0.574 2.249 -0.484", "H -4.015 0.559 0.054", "H -3.515 -1.215 1.638", "H -4.154 0.984 2.431", "H 4.515 -0.194 2.011", "H 3.275 -2.284 2.024", "H 4.506 -1.630 0.048", "H -1.731 -0.474 -1.601", "H -1.405 -3.488 0.232", "H -0.869 -2.284 1.428", "H 0.361 -3.224 0.534", "H 1.715 -0.712 0.089", "H 0.778 -0.140 -2.400", "H 0.167 0.924 -3.302", "H -2.629 1.357 -2.300", "H -1.314 1.540 -1.483", "H 1.816 1.567 -1.893", "H 2.409 1.341 -0.481"]}, "run_times": ["search by a learned potential (OrbMol-v2) plus a model of solvation (34 atoms): 1,106 s on 32 vCPUs (Intel Xeon).", "convergence of saddles, with the descents to their ends, by B3LYP-D4 in C-PCM water, in PySCF, 7 runs (34 atoms): 766 to 1,447 s each on 16 vCPUs (AMD EPYC, Intel Xeon).", "relaxation of the lowest candidates by B3LYP-D4 in C-PCM water, in PySCF, 5 runs (34 atoms): 270 to 838 s each on 16 vCPUs (AMD EPYC).", "vibrations by B3LYP-D4 in C-PCM water, in PySCF, 7 runs (34 atoms): 1,041 to 1,641 s each on 32 vCPUs (AMD EPYC, Intel Xeon).", "search by a learned potential (OrbMol-v2) plus a model of solvation, 3 runs (11 to 19 atoms): 97 to 799 s each on 16 vCPUs (AMD EPYC).", "relaxation of the lowest candidates by B3LYP-D4 in C-PCM water, in PySCF, 5 runs (2 to 19 atoms): 12 to 315 s each on 4 vCPUs (AMD EPYC, Intel Xeon).", "vibrations by B3LYP-D4 in C-PCM water, in PySCF, 2 runs (15 to 19 atoms): 145 to 214 s each on 16 vCPUs (AMD EPYC).", "search by a learned potential (OrbMol-v2) plus a model of solvation, 2 runs (2 to 6 atoms): 11 to 18 s each on 4 vCPUs (AMD EPYC).", "vibrations by B3LYP-D4 in C-PCM water, in PySCF, 3 runs (2 to 11 atoms): 7 to 245 s each on 4 vCPUs (AMD EPYC).", "def2-TZVPD single points in PySCF, in four functionals in SMD water, and in ωB97M-V also in C-PCM and a vacuum, 7 runs (34 atoms): 788 to 1,223 s each on 8 vCPUs (AMD EPYC, Intel Xeon).", "def2-TZVPD single points in PySCF, in four functionals in SMD water, and in ωB97M-V also in C-PCM and a vacuum, 5 runs (2 to 19 atoms): 11 to 358 s each on 4 vCPUs (AMD EPYC)."]}